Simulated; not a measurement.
{"what": "The passage of one Al atom through monolayer h-BN with a 21.8° tilt boundary of pentagons and heptagons, with N–N bonds.", "series": ["Metals through monolayer h-BN with a 21.8° tilt boundary of pentagons and heptagons, with N–N bonds (the metal changes)", "Al through openings in monolayer h-BN (the opening changes)"], "method": "Plane-wave PAW DFT in our DFT code, with a smooth cutoff about 510 eV, Gaussian smearing of 0.01 eV, a dipole correction and a search for lower electronic states at each minimum and top. Structures, and every value that names no other method, are from r²SCAN+rVV10 on Γ alone, at its own lattice constant. The values of HSE06+rVV10, rev-vdW-DF2, RPBE are single points at those structures, and not their own minima or saddles. HSE06's rVV10 has our DFT code's own fitted damping. RPBE has no dispersion. VASP 6.6.1 repeated r²SCAN+rVV10's single points with its own PAW datasets, at 600 eV. The periodic cell is neutral, with one guest, and the sheet free-standing, with no substrate, metal film or field. Energies are static, with no zero-point or thermal terms, and with collinear spin and no spin–orbit coupling.", "search": "The learned potential PET-MAD-S 1.6 proposed the structures: it dropped the atom on up to ten spots of each face (or of one, where they're alike) and put it at 16 random places in the sheet, all within 2.3 Å of the defect's middle, and relaxed 13 ways through, of which 2 had their minima relaxed in DFT. The minima and tops given here were then relaxed in r²SCAN+rVV10, with every atom free and the cell fixed, the tops by a climbing elastic band. The atom was also dropped into the widest channel in r²SCAN+rVV10 itself. The path is the lowest over all those hops, which may be joined through copies by symmetry. Hops that looked far lower than the highest weren't climbed. No path was tried on which the atom stays behind in place of one of the sheet's, so a lower route may exist.", "lab_check": "The barriers are unchecked, as we found no measured one for a metal's passage through a known opening. Against related measurements, mostly on supported sheets or bulk crystals, r²SCAN+rVV10 missed two of our marks. Taking a top under the free atom's energy plus 0.3 eV as passable, it gave 4 of 5 reported outcomes (3 of them inferred with DFT's help), but not the only one that was blocked, Au at bilayer silica. For K on graphene it gave a binding 46% (0.46 eV) stronger, and a height just over 7% lower, than those on graphite, against marks of 25% and 7%. It met our marks on 6 bond lengths in graphene's holes (1.2% off on average; 4 are EXAFS fits of N-doped carbon powders) and on adatoms' sites and magnetism (5 of 6 right, but not Co's site).", "known_errors": "The search can miss a lower path or minimum. A second one, with other random starts and twice the effort, moved 5 of 58 random cases' barriers by over 0.1 eV: one down by 0.4 eV (53%), and four up by 8 to 14%. Another learned potential led DFT to a barrier over 0.1 eV lower in 2 of 27 (by 4 to 5%), and to such a deeper minimum in 1 of 28 (by 7% of its binding). Cells about twice as large moved 10 barriers by 0.05 eV on average (1.5% of their mean, but 45% of the smallest), and their binding energies by up to 7%, though the cases that depend most on the k-mesh weren't among them. In 4 cases VASP, on the same structures, differed by up to 0.02 eV in the barrier (at most 8%) and up to 0.13 eV in the binding energy (29% of that one).", "definitions": "A minimum counts if the guest has pulled none of the sheet's atoms from its place and lies within 3.1 Å of the defect's axis, or else only where no other was found. A landing is the lowest such one that an atom dropped from that side relaxed into, which can lie within the sheet, or at which the proposed paths stopped at over 0.5 Å from the middle on that side, if the way from there has the same top. A barrier is the path's top over that landing, so it leaves out the energy to get away again afterwards. The binding energy is the free atom's and the empty sheet's, less that of the deepest minimum that counts, which needn't lie on the path. A height is over the sheet's middle plane, as that lies about the atom. The solid metal is fcc Al.", "empty_sheet": {"cell": "B48N48", "unstrained_lattice_constant_A": 2.499, "faces_are_alike": false, "widest_straight_channel_radius_to_the_nuclei_A": 1.58, "buckling_A": 2.12, "cell_moment_muB": {"r²SCAN+rVV10": 0.0, "HSE06+rVV10": 0.0, "rev-vdW-DF2": 0.0, "RPBE": 0.0, "r²SCAN+rVV10 in VASP": 0.0}, "highest_filled_and_lowest_empty_level_from_the_upper_vacuum_eV": {"r²SCAN+rVV10": [-5.38, -2.06], "HSE06+rVV10": [-5.95, -1.81]}, "about": "The cell holds two opposed boundaries, 9.7 Å apart, and its sides were relaxed before the guest came. The second has the other element's like bonds, and the levels can be its."}, "free_atom_moment_muB": {"r²SCAN+rVV10": 1.0, "HSE06+rVV10": 1.0, "rev-vdW-DF2": 1.0, "RPBE": 1.0, "r²SCAN+rVV10 in VASP": 1.0}, "outcome": "A trap lies on the path, out of which the atom has to climb about 2.4 eV in r²SCAN+rVV10, more than the barrier from above. On the way from below the atom meets a trap, out of which it has to climb about 2.6 eV in r²SCAN+rVV10, more than the barrier from that side. The highest hop stays outside the sheet, on one face, so the crossing itself is easier than the barrier.", "energies": {"barrier_from_above_eV": {"r²SCAN+rVV10": 0.52, "HSE06+rVV10": 0.76, "rev-vdW-DF2": 0.45, "RPBE": 0.34, "r²SCAN+rVV10 in VASP": 0.51}, "binding_energy_eV": {"r²SCAN+rVV10": 2.58, "HSE06+rVV10": 2.21, "rev-vdW-DF2": 2.26, "RPBE": 2.13, "r²SCAN+rVV10 in VASP": 2.55}, "top_over_the_free_atom_eV": {"r²SCAN+rVV10": 0.03, "HSE06+rVV10": 0.25, "rev-vdW-DF2": -0.04, "RPBE": 0.3, "r²SCAN+rVV10 in VASP": 0.01}, "top_over_the_deepest_minimum_eV": {"r²SCAN+rVV10": 2.61, "HSE06+rVV10": 2.46, "rev-vdW-DF2": 2.22, "RPBE": 2.43, "r²SCAN+rVV10 in VASP": 2.56}, "deepest_minimum_over_the_solid_metal_eV": {"r²SCAN+rVV10": 1.15}, "top_over_the_solid_metal_eV": {"r²SCAN+rVV10": 3.76}, "deepest_minimum_over_an_adatom_on_the_perfect_sheet_eV": {"r²SCAN+rVV10": -2.28, "HSE06+rVV10": -1.89, "rev-vdW-DF2": -1.95, "RPBE": -2.17}, "top_over_an_adatom_on_the_perfect_sheet_eV": {"r²SCAN+rVV10": 0.33, "HSE06+rVV10": 0.57, "rev-vdW-DF2": 0.28, "RPBE": 0.26}}, "landing_from_above": {"height_A": 2.37, "nearest_neighbours_A": {"N": [2.45, 2.45]}, "guest_hirshfeld_moment_muB": 0.64, "guest_bader_charge_e": 0.21, "largest_move_of_a_sheet_atom_A": 0.18, "cell_moment_muB": {"r²SCAN+rVV10": 1.0, "HSE06+rVV10": 1.0, "rev-vdW-DF2": 1.0, "RPBE": 1.0, "r²SCAN+rVV10 in VASP": 1.0}, "highest_filled_and_lowest_empty_level_from_the_upper_vacuum_eV": {"r²SCAN+rVV10": [-3.07, -2.23], "HSE06+rVV10": [-3.25, -1.98]}}, "landing_from_below": {"height_A": -2.44, "nearest_neighbours_A": {"N": [2.2], "B": [2.44]}, "guest_hirshfeld_moment_muB": 0.48, "guest_bader_charge_e": 0.48, "largest_move_of_a_sheet_atom_A": 0.23, "cell_moment_muB": {"r²SCAN+rVV10": 1.0, "HSE06+rVV10": 1.0, "rev-vdW-DF2": 1.0, "RPBE": 1.0, "r²SCAN+rVV10 in VASP": 1.0}, "highest_filled_and_lowest_empty_level_from_the_upper_vacuum_eV": {"r²SCAN+rVV10": [-3.53, -2.26], "HSE06+rVV10": [-3.75, -2.09]}}, "deepest_minimum": {"height_A": 1.75, "nearest_neighbours_A": {"N": [1.79, 1.79]}, "guest_hirshfeld_moment_muB": 0.79, "guest_bader_charge_e": 1.67, "sheet_bonds_opened": ["N–N from 1.43 to 2.63 Å"], "largest_move_of_a_sheet_atom_A": 2.82, "cell_moment_muB": {"r²SCAN+rVV10": 1.0, "HSE06+rVV10": 1.0, "rev-vdW-DF2": 1.0, "RPBE": 1.0, "r²SCAN+rVV10 in VASP": 1.0}, "highest_filled_and_lowest_empty_level_from_the_upper_vacuum_eV": {"r²SCAN+rVV10": [-5.33, -3.27], "HSE06+rVV10": [-5.91, -3.24]}}, "top_of_the_path": {"height_A": 2.29, "nearest_neighbours_A": {"N": [2.1, 2.28]}, "guest_hirshfeld_moment_muB": 0.42, "guest_bader_charge_e": 0.48, "largest_move_of_a_sheet_atom_A": 2.21, "cell_moment_muB": {"r²SCAN+rVV10": 1.0, "HSE06+rVV10": 1.0, "rev-vdW-DF2": 1.0, "RPBE": 1.0, "r²SCAN+rVV10 in VASP": 1.0}, "highest_filled_and_lowest_empty_level_from_the_upper_vacuum_eV": {"r²SCAN+rVV10": [-2.8, -2.55], "HSE06+rVV10": [-2.95, -2.19]}, "energy_of_bending_the_sheet_alone_eV": 0.72}, "path": {"about": "From above to below, in r²SCAN+rVV10. Energies count from the landing from above, and the images' include the smearing's entropy.", "steps": [{"minimum_eV": 0.0, "height_A": 2.37, "nearest_neighbours_A": {"N": [2.45, 2.45]}}, {"hop": "climbed", "top_eV": 0.52, "images_height_A": [2.37, 2.43, 2.5, 2.47, 2.29, 1.75], "images_eV": [0.0, 0.22, 0.49, 0.19, 0.52, -2.09], "images_cell_moment_muB": [1.0, 1.0, 1.0, 1.0, 1.0, 1.0], "its_dips_relaxed": [{"minimum_eV": 0.01, "height_A": 2.49, "nearest_neighbours_A": {"N": [2.44, 2.46]}}]}, {"minimum_eV": -2.09, "height_A": 1.75, "nearest_neighbours_A": {"N": [1.79, 1.79]}}, {"hop": "climbed", "top_eV": -0.85, "images_height_A": [1.75, 1.63, 1.08, 0.82, 0.77], "images_eV": [-2.09, -1.94, -0.85, -1.0, -1.01], "images_cell_moment_muB": [1.0, 1.0, 1.0, 1.0, 1.0]}, {"minimum_eV": -1.01, "height_A": 0.77, "nearest_neighbours_A": {"N": [1.78, 1.82, 1.92], "B": [2.13, 2.21]}}, {"hop": "climbed", "top_eV": -0.01, "images_height_A": [0.77, 0.71, 0.51, 0.33, 0.09, -0.21, -0.81, -0.87, -0.77], "images_eV": [-1.01, -0.85, -0.63, -0.41, -0.43, -0.39, -0.01, -0.92, -1.01], "images_cell_moment_muB": [1.0, 1.0, 1.0, 1.0, 1.0, 1.0, 1.0, 1.0, 1.0]}, {"minimum_eV": -1.01, "height_A": -0.77, "nearest_neighbours_A": {"N": [1.78, 1.82, 1.92], "B": [2.13, 2.21]}}, {"hop": "climbed", "top_eV": -0.85, "images_height_A": [-0.77, -0.84, -1.08, -1.61, -1.75], "images_eV": [-1.01, -0.99, -0.85, -1.92, -2.09], "images_cell_moment_muB": [1.0, 1.0, 1.0, 1.0, 1.0]}, {"minimum_eV": -2.09, "height_A": -1.75, "nearest_neighbours_A": {"N": [1.79, 1.79]}}, {"hop": "climbed", "top_eV": 0.29, "images_height_A": [-1.75, -1.75, -2.06, -2.34, -2.38, -2.32, -2.42, -2.63, -2.49], "images_eV": [-2.09, -2.05, -1.08, -0.3, 0.29, 0.04, 0.08, 0.08, 0.01], "images_cell_moment_muB": [1.0, 1.0, 1.0, 1.0, 1.0, 1.0, 1.0, 1.0, 1.0]}, {"minimum_eV": 0.01, "height_A": -2.49, "nearest_neighbours_A": {"N": [2.44, 2.46]}}, {"hop": "climbed", "top_eV": 0.12, "images_height_A": [-2.49, -2.38, -2.26, -2.26, -2.39, -2.44], "images_eV": [0.01, 0.1, 0.12, -0.02, 0.04, -0.03], "images_cell_moment_muB": [1.0, 1.0, 1.0, 1.0, 1.0, 1.0], "its_dips_relaxed": [{"minimum_eV": -0.01, "height_A": -2.26, "nearest_neighbours_A": {"N": [2.35], "B": [2.46, 2.64]}}]}, {"minimum_eV": -0.03, "height_A": -2.44, "nearest_neighbours_A": {"N": [2.2], "B": [2.44]}}], "crosses_this_far_from_the_axis_A": 0.3, "higher_paths_tops_eV": [0.91, 0.94]}, "structures": {"about": "Cartesian positions in Å, from r²SCAN+rVV10, of the guest and of 24 of the sheet's atoms about its way.", "cell": [[13.253, 0.0, 0.0], [0.0, 19.338, 0.0], [0.0, 0.0, 14.0]], "empty": ["N -3.33 2.40 -0.68", "B -2.83 1.11 -0.91", "N -1.46 0.71 -0.86", "N 0.97 1.36 -0.62", "B -0.44 1.68 -0.63", "B -0.01 4.13 -0.19", "N -0.94 3.06 -0.43", "B -2.35 3.40 -0.40", "N 1.41 3.86 -0.24", "B 1.88 2.52 -0.53", "B 3.79 -1.11 -0.91", "B -2.35 -3.40 -0.40", "N -0.94 -3.06 -0.43", "N 2.93 0.00 -1.04", "B -0.01 -4.13 -0.19", "N -1.46 -0.71 -0.86", "B -0.44 -1.68 -0.63", "N 0.97 -1.36 -0.62", "B 1.54 0.00 -0.78", "N 1.41 -3.86 -0.24", "B 1.88 -2.52 -0.53", "N -3.33 -2.40 -0.68", "B -2.83 -1.11 -0.91", "N -3.70 0.00 -1.04"], "landing_from_above": ["Al -1.61 0.00 1.66", "N -3.33 2.40 -0.68", "B -2.85 1.10 -0.85", "N -1.47 0.71 -0.69", "N 0.97 1.36 -0.64", "B -0.43 1.69 -0.54", "B 0.00 4.13 -0.16", "N -0.94 3.05 -0.38", "B -2.35 3.40 -0.37", "N 1.41 3.85 -0.24", "B 1.88 2.53 -0.55", "B 3.79 -1.11 -0.95", "B -2.35 -3.40 -0.37", "N -0.94 -3.05 -0.38", "N 2.93 0.00 -1.08", "B 0.00 -4.13 -0.16", "N -1.47 -0.71 -0.69", "B -0.43 -1.69 -0.53", "N 0.97 -1.36 -0.64", "B 1.54 0.00 -0.80", "N 1.41 -3.85 -0.24", "B 1.88 -2.53 -0.55", "N -3.33 -2.40 -0.68", "B -2.85 -1.10 -0.85", "N -3.70 0.00 -1.08"], "landing_from_below": ["Al 2.24 -0.02 -3.32", "N -3.33 2.39 -0.68", "B -2.83 1.11 -0.91", "N -1.46 0.71 -0.88", "N 0.97 1.37 -0.67", "B -0.44 1.69 -0.65", "B -0.01 4.13 -0.18", "N -0.94 3.06 -0.44", "B -2.35 3.40 -0.40", "N 1.41 3.85 -0.24", "B 1.87 2.52 -0.55", "B 3.80 -1.12 -0.98", "B -2.35 -3.40 -0.38", "N -0.94 -3.06 -0.42", "N 2.94 0.00 -1.23", "B -0.01 -4.13 -0.16", "N -1.46 -0.72 -0.87", "B -0.44 -1.69 -0.64", "N 0.97 -1.37 -0.66", "B 1.48 0.00 -1.00", "N 1.41 -3.85 -0.22", "B 1.87 -2.52 -0.54", "N -3.33 -2.39 -0.66", "B -2.83 -1.11 -0.91", "N -3.70 0.00 -1.03"], "deepest_minimum": ["Al -0.77 0.01 2.88", "N -3.31 2.35 0.63", "B -2.80 1.22 1.36", "N -1.46 1.32 1.89", "N 0.90 1.41 0.92", "B -0.50 1.92 1.03", "B 0.00 4.13 0.04", "N -0.95 3.10 0.32", "B -2.36 3.38 0.27", "N 1.40 3.85 0.22", "B 1.85 2.54 0.64", "B 3.78 -1.11 0.98", "B -2.36 -3.38 0.29", "N -0.95 -3.10 0.34", "N 2.90 0.00 1.12", "B 0.00 -4.14 0.06", "N -1.46 -1.31 1.90", "B -0.50 -1.92 1.04", "N 0.90 -1.41 0.93", "B 1.47 0.00 1.02", "N 1.40 -3.85 0.24", "B 1.85 -2.54 0.65", "N -3.31 -2.35 0.64", "B -2.80 -1.22 1.36", "N -3.61 0.00 1.40"], "top_of_the_path": ["Al -1.14 -0.17 3.30", "N -3.33 2.38 0.68", "B -2.86 1.12 1.08", "N -1.46 0.84 1.28", "N 0.95 1.37 0.69", "B -0.44 1.73 0.79", "B -0.01 4.14 0.18", "N -0.94 3.07 0.46", "B -2.36 3.40 0.40", "N 1.40 3.86 0.25", "B 1.87 2.52 0.55", "B 3.79 -1.11 0.89", "B -2.36 -3.40 0.42", "N -0.94 -3.07 0.45", "N 2.93 0.00 1.05", "B 0.00 -4.14 0.16", "N -1.42 -0.83 1.33", "B -0.43 -1.74 0.76", "N 0.95 -1.37 0.66", "B 1.52 0.00 0.85", "N 1.41 -3.85 0.21", "B 1.88 -2.52 0.51", "N -3.32 -2.38 0.73", "B -2.84 -1.13 1.17", "N -3.70 0.00 1.17"]}, "run_times": ["relaxation with r²SCAN+rVV10 in our DFT code (2 atoms): 4 s on 8 vCPUs (AMD EPYC).", "starting structures, relaxed by the learned potential PET-MAD-S 1.6 (96 atoms): 104 s on 4 vCPUs (AMD EPYC).", "relaxation with r²SCAN+rVV10 in our DFT code (96 atoms): 42 s on 16 vCPUs (AMD EPYC).", "r²SCAN+rVV10 relaxations in our DFT code, with searches for lower electronic states, 18 runs (96 to 97 atoms): 32 to 245 s each on 16 vCPUs (AMD EPYC).", "a search for resting places and paths, by the learned potential PET-MAD-S 1.6 (97 atoms): 2,366 s on 8 vCPUs (AMD EPYC).", "r²SCAN+rVV10 climbing elastic band in our DFT code, with a search for lower electronic states at its top, 9 runs (97 atoms): 495 to 1,881 s each on 16 vCPUs (AMD EPYC).", "single points in our DFT code, with searches for lower electronic states, by r²SCAN+rVV10, rev-vdW-DF2, RPBE, 6 runs (1 to 97 atoms): 68 to 500 s each on 16 vCPUs (AMD EPYC, Intel Xeon).", "HSE06+rVV10 single point in our DFT code, started from r²SCAN+rVV10's, with searches for lower electronic states, 6 runs (1 to 97 atoms): 18 to 45 s each on one H200.", "single points in our DFT code, with searches for lower electronic states, by r²SCAN+rVV10 (96 atoms): 40 s on 16 vCPUs (AMD EPYC).", "r²SCAN+rVV10 relaxation of the solid metal in our DFT code (1 atoms): 8 s on 8 vCPUs (AMD EPYC)."]}